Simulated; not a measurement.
{"formula": "CsSn2Cl5", "space_group": "I4/mcm", "property": "infrared spectrum", "method": {"name": "r²SCAN+rVV10, from the harmonic vibrations at Γ and the Born charges, with the response to a field in r²SCAN", "program": "dft", "known_error": "In our tests of r²SCAN on 200 measured infrared and Raman lines of 41 crystals, half of the frequencies were within 1.6% and nine in ten within 7%, soft ones worst, but no intensity was compared with a measurement."}, "notes": ["By symmetry, the optical modes are 3A1g + 2B1g + 3B2g + 5Eg, seen in Raman spectra alone; 4A2u + 7Eu, seen in infrared spectra alone; and 2A1u + 3A2g + 3B1u + B2u, seen in neither.", "Only a few kinds of bond are examined in naming a mode's motion, so it may also stretch others.", "The lines are at their harmonic, transverse frequencies, and a negative one is imaginary. Stability away from Γ wasn't calculated. Intensities are areas, averaged over directions and for a mole of the formula as it's written. A relative one has the largest as 100, and is null where symmetry forbids the line. Brackets give the direction of the field that is absorbed. Only the main shares of the kinetic energy are given.", "The values leave out spin–orbit coupling.", "The remaining notes are on the crystal's structure and ground state.", "The gap of a halide in r²SCAN+rVV10 is typically 25 to 35% too narrow, by our tests."], "caution": "Some of these results are doubtful; see the notes after them.", "values": {"infrared_active_lines": 11, "strongest_line_cm-1": null, "as_calculated_for_the_unstable_structure": {"strongest_line_cm-1": null, "its_intensity_km_per_mol": null, "total_intensity_km_per_mol": 1716, "highest_polar_longitudinal_frequency_cm-1": 265, "lines": [{"frequency_cm-1": -35, "symmetry": "Eu (⊥ c)", "relative_intensity": 100, "raman_active": false, "kinetic_energy": "Sn 60%, Cl 36%", "motion": "stretches Sn–Cl"}, {"frequency_cm-1": 35, "symmetry": "B1g", "relative_intensity": null, "raman_active": true, "kinetic_energy": "Sn 99%"}, {"frequency_cm-1": 41, "symmetry": "Eg", "relative_intensity": null, "raman_active": true, "kinetic_energy": "Cs 49%, Sn 38%"}, {"frequency_cm-1": 47, "symmetry": "Eu (⊥ c)", "relative_intensity": 0, "raman_active": false, "kinetic_energy": "Sn 41%, Cs 38%, Cl 21%"}, {"frequency_cm-1": 50, "symmetry": "A2g", "relative_intensity": null, "raman_active": false, "kinetic_energy": "Cs 77%"}, {"frequency_cm-1": 53, "symmetry": "B1u", "relative_intensity": null, "raman_active": false, "kinetic_energy": "Sn 90%"}, {"frequency_cm-1": 58, "symmetry": "A1g", "relative_intensity": null, "raman_active": true, "kinetic_energy": "Sn 73%, Cl 27%"}, {"frequency_cm-1": 66, "symmetry": "Eg", "relative_intensity": null, "raman_active": true, "kinetic_energy": "Sn 41%, Cs 36%, Cl 23%"}, {"frequency_cm-1": 67, "symmetry": "B1u", "relative_intensity": null, "raman_active": false, "kinetic_energy": "Cl 100%"}, {"frequency_cm-1": 74, "symmetry": "A2u (∥ c)", "relative_intensity": 3, "raman_active": false, "kinetic_energy": "Cs 74%, Sn 16%"}, {"frequency_cm-1": 78, "symmetry": "A1u", "relative_intensity": null, "raman_active": false, "kinetic_energy": "Cl 100%"}, {"frequency_cm-1": 87, "symmetry": "Eu (⊥ c)", "relative_intensity": 31, "raman_active": false, "kinetic_energy": "Cl 50%, Cs 31%, Sn 19%"}, {"frequency_cm-1": 90, "symmetry": "B2g", "relative_intensity": null, "raman_active": true, "kinetic_energy": "Sn 75%, Cl 25%"}, {"frequency_cm-1": 100, "symmetry": "A2g", "relative_intensity": null, "raman_active": false, "kinetic_energy": "Sn 49%, Cl 29%, Cs 23%"}, {"frequency_cm-1": 101, "symmetry": "Eg", "relative_intensity": null, "raman_active": true, "kinetic_energy": "Cl 86%"}, {"frequency_cm-1": 109, "symmetry": "A2u (∥ c)", "relative_intensity": 5, "raman_active": false, "kinetic_energy": "Cl 96%"}, {"frequency_cm-1": 116, "symmetry": "A1g", "relative_intensity": null, "raman_active": true, "kinetic_energy": "Cl 82%, Sn 18%"}, {"frequency_cm-1": 116, "symmetry": "Eu (⊥ c)", "relative_intensity": 11, "raman_active": false, "kinetic_energy": "Cl 89%"}, {"frequency_cm-1": 120, "symmetry": "B2u", "relative_intensity": null, "raman_active": false, "kinetic_energy": "Cl 100%"}, {"frequency_cm-1": 122, "symmetry": "Eg", "relative_intensity": null, "raman_active": true, "kinetic_energy": "Cl 98%"}, {"frequency_cm-1": 125, "symmetry": "B2g", "relative_intensity": null, "raman_active": true, "kinetic_energy": "Cl 99%"}, {"frequency_cm-1": 125, "symmetry": "B1g", "relative_intensity": null, "raman_active": true, "kinetic_energy": "Cl 99%"}, {"frequency_cm-1": 129, "symmetry": "A2u (∥ c)", "relative_intensity": 4, "raman_active": false, "kinetic_energy": "Cl 89%"}, {"frequency_cm-1": 135, "symmetry": "A2g", "relative_intensity": null, "raman_active": false, "kinetic_energy": "Cl 59%, Sn 41%"}, {"frequency_cm-1": 136, "symmetry": "Eu (⊥ c)", "relative_intensity": 0, "raman_active": false, "kinetic_energy": "Cl 90%", "motion": "stretches Sn–Cl"}, {"frequency_cm-1": 161, "symmetry": "A1u", "relative_intensity": null, "raman_active": false, "kinetic_energy": "Cl 100%"}, {"frequency_cm-1": 174, "symmetry": "Eu (⊥ c)", "relative_intensity": 4, "raman_active": false, "kinetic_energy": "Cl 95%", "motion": "stretches Sn–Cl"}, {"frequency_cm-1": 196, "symmetry": "B1u", "relative_intensity": null, "raman_active": false, "kinetic_energy": "Cl 90%", "motion": "stretches Sn–Cl"}, {"frequency_cm-1": 207, "symmetry": "Eg", "relative_intensity": null, "raman_active": true, "kinetic_energy": "Cl 80%, Sn 20%", "motion": "stretches Sn–Cl"}, {"frequency_cm-1": 226, "symmetry": "A1g", "relative_intensity": null, "raman_active": true, "kinetic_energy": "Cl 91%", "motion": "stretches Sn–Cl"}, {"frequency_cm-1": 227, "symmetry": "Eu (⊥ c)", "relative_intensity": 28, "raman_active": false, "kinetic_energy": "Cl 87%", "motion": "stretches Sn–Cl"}, {"frequency_cm-1": 233, "symmetry": "A2u (∥ c)", "relative_intensity": 27, "raman_active": false, "kinetic_energy": "Cl 73%, Sn 26%", "motion": "stretches Sn–Cl"}, {"frequency_cm-1": 258, "symmetry": "B2g", "relative_intensity": null, "raman_active": true, "kinetic_energy": "Cl 75%, Sn 25%", "motion": "stretches Sn–Cl"}]}}, "structure": {"cell": {"a": 8.067, "c": 14.77}, "sites": [["Cs", "4a", 0, 0, 0.25], ["Sn", "8h", 0.1788, 0.6788, 0], ["Cl", "4c", 0, 0, 0], ["Cl", "16l", 0.1643, 0.6643, 0.3738]], "relaxed_in": "r²SCAN+rVV10", "starting_structure": "a measured one from the Crystallography Open Database"}, "ground_state": {"method": "r²SCAN+rVV10", "program": "dft", "energy_above_hull_meV_per_atom": 0, "magnetic_order": "none"}, "notes_on_the_results": {"notes": ["The mode at 35i cm⁻¹ would give the strongest line if its frequency were real. No line or strength counts as a value, since the structure is unstable.", "The Born charges, as means over directions and each element's atoms, are 1.38 for Cs, 3.17 for Sn and −1.55 for Cl. A line's dipole needn't follow from the mean Born charges, since their principal values run from 2.10 to 3.84 for Sn and from −2.78 to −0.56 for Cl.", "An imaginary frequency means that in r²SCAN+rVV10 the crystal would distort along that vibration. Moving the atoms along the vibration at 35i cm⁻¹ would lower the space group to Ima2 or Fmm2, or further, depending on how its components are combined."]}, "run_times": {"this_property": ["r²SCAN+rVV10 finite-difference Γ-point phonons with their ground state (16 atoms, 3×3×3 k-mesh): 42 s on 16 vCPUs (AMD EPYC).", "r²SCAN DFPT permittivity and Born charges with their ground state (16 atoms, 3×3×3 k-mesh, further k-points of its own for the field's response): 19 s on 16 vCPUs (AMD EPYC).", "Together these used 16 vCPU-minutes."]}}